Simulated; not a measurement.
{"formula": "ZrNi", "space_group": "Cmcm", "property": "Bader charges", "method": {"name": "r²SCAN, with Bader's analysis of the density", "program": "our DFT code", "known_error": "In our tests on over 100 crystals, our DFT code's and VASP's mean charges of an element differed by 0.01 e in the median, and by about 0.3 e at most, in perchlorates, where our DFT code's match a calculation with all the electrons."}, "notes": ["A Bader charge is not an oxidation state: in a salt it's usually smaller, and in an alloy it also counts how the atoms share the space.", "Our own script averages the atoms' charges, and gives any maximum of the density on a bond between two like atoms of a non-metal or metalloid to those atoms.", "Electrons between the atoms, as in an electride, count as an atom's unless the density has a maximum there."], "structure": {"cell": {"a": 3.266, "b": 10.022, "c": 4.044}, "sites": [["Zr", "4c", 0, 0.1381, 0.25], ["Ni", "4c", 0, 0.4169, 0.25]], "relaxed_in": "r²SCAN", "starting_structure": "a measured one from the Crystallography Open Database"}, "values": {"mean_charges_e": {"Zr": 1.45, "Ni": -1.45}, "mean_basin_volumes_Å3": {"Zr": 14.6, "Ni": 18.4}}, "ground_state": {"method": "r²SCAN", "program": "our DFT code", "energy_above_hull_meV_per_atom": 0, "magnetic_order": "none"}, "run_times": {"this_property": ["Our DFT code, r²SCAN single point with Bader charges (4 atoms, 3,300 k-points): 14 s on 4 vCPUs (AMD EPYC)."]}}